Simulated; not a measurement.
{"formula": "IrSb3", "space_group": "Im-3", "property": "the elastic constants, and the bulk, shear and Young's moduli, in a hybrid", "method": {"name": "small strains in a hybrid, starting from the crystal as relaxed in r²SCANh", "program": "dft", "run_in": "r²SCANh", "as_run": ["The DFT code strained the relaxed crystal in r²SCANh. Its stresses are corrected for a coarse k-mesh by runs of r²SCAN."], "in_general": "The crystal is strained slightly along each independent direction, in the hybrid that relaxed it and its own magnetic order. Each cell's atoms are relaxed on a coarse k-mesh, and r²SCAN's change of stress on a fine one corrects for that, except in a magnetic or correlated insulator, or where a strain nearly closes r²SCAN's gap. The moduli are Hill's means at 0 K. The DFT code relaxes the crystal and each strained cell's atoms, and gives the stresses. Our own scripts combine them and fit the constants.", "caveats": ["Those differ slightly, which adds to the error of any difference between the runs, and can by itself fail a check."]}, "notes": ["The DFT code strained the relaxed crystal in r²SCANh. Its stresses are corrected for a coarse k-mesh by runs of r²SCAN."], "values": {"bulk_modulus_in_GPa": 114, "shear_modulus_in_GPa": 73, "Young's_modulus_in_GPa": 181}, "structure": {"cell": {"a": 9.29}, "sites": [["Ir", "8c", 0.25, 0.25, 0.25], ["Sb", "24g", 0, 0.1532, 0.34]], "relaxed_in": "r²SCANh", "starting_structure": "a measured one from the Crystallography Open Database"}, "notes_on_the_results": {"notes": ["Elastic constants in GPa (atoms relaxed under strains of about 1%): C₁₁ = 231, C₁₂ = 55.1, C₄₄ = 64.6.", "A polycrystal, by Hill's mean: bulk modulus 114 GPa, shear modulus 73.2 GPa, Young's modulus 181 GPa, Poisson's ratio 0.24.", "Held at the hybrid's lattice and not its own, and with its atoms relaxed, r²SCAN gives a bulk modulus of 115 GPa and a shear modulus of 70.1 GPa."]}, "run_times": {"this_calculation": ["r²SCAN relaxation in a fixed cell for the elastic constants, 3 runs (16 atoms, 7×7×7 k-mesh): from 34 s (3 steps) to 3.2 min (5 steps) on 16 vCPUs, summing to 5.5 min.", "r²SCANh relaxation in a fixed cell for the elastic constants, 2 runs (16 atoms, 2×2×2 k-mesh): 17 s (5 steps) and 29 s (4 steps) on 16 vCPUs.", "r²SCAN single point for the elastic constants, 2 runs (16 atoms, 2×2×2 k-mesh): 6 to 7 s each on 4 vCPUs (AMD EPYC).", "r²SCAN single point for the elastic constants, 2 runs (16 atoms, 7×7×7 k-mesh): 20 to 26 s each on 16 vCPUs (AMD EPYC).", "Together these used 1.9 vCPU-hours."]}}